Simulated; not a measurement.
{"material": "amorphous Sb₄₇S₃₇Te₁₆", "family": "selector and phase-change alloys", "design": {"base": "Sb", "second": "S", "second_percent": 37, "third": "Te", "third_percent": 16, "fourth": null, "fourth_percent": 0}, "nominal_atomic_percent": {"S": 37.0, "Sb": 47.0, "Te": 16.0}, "method": "A learned potential (a NEP) cooled 6 melts of about 100 atoms (starting temperature 1200 K) at 0.7 K/ps, under 0.3 GPa, and another, PET-MAD, annealed them. r²SCAN+rVV10 then relaxed each glass's atoms and volume at 0 K. The melts were cooled under a load, which was chosen to bring six trial glasses near their measured densities. So fast a quench leaves more disorder than a real glass has, and the composition may really crystallise or unmix. VASP then calculated the cells in r²SCAN+rVV10 at one k-point, without spin. A cell counts as relaxed if no force is over 0.15 eV/Å. A learned potential proposes how the ions follow a strain or a field, and directions in which it slides are pinned. That can leave one cell's modulus a fifth too high. The moduli are Voigt's averages, an upper bound. Neighbours are counted within 0.4 Å of the sum of their covalent radii but not across four-membered rings, and their means are over the atoms. The mean bond length averages each kind of bond's median. The formation energy is from the elements' crystals and molecules, whose runs had their own cutoff and k-meshes, with no correction. The electrons' responses are plain r²SCAN's. The spectrum is of independent electrons on a finer mesh, with the empty bands raised by HSE06's shift. Tauc's line is fitted where α is 100,000 to 400,000 per cm. The index is at 1550 nm, from that spectrum alone. The index leaves out the defects' absorption, below the Tauc gap or under 0.25 eV in r²SCAN. A nearly gapless cell's index can be a fifth from the others'.", "check_against_measurements": {"summary": "Against measurements on chalcogenide films and glasses, this method's mean error, and its root-mean-square error in a change, were: density 3% low and 4% (32 cases, and 1 with no value); Young's modulus 14% low and 20% (32 cases); index 7% high and 11% (18 cases); dielectric constant κ 4% high and 24% (8 cases, and 2 with no value); Tauc gap 22% low and 29% (27 cases). Over amorphous materials of all sorts, they were 1% high and 2% for 50 bond lengths, and 1% high and 13% for 53 coordination numbers. Between like materials the Tauc gap did no better than predicting no change. There were too few cases to judge dielectric constant κ. No formation energy or thermal conductivity was compared.", "properties": {"density": {"bar": "met", "least_change_taken_as_resolved": "10%"}, "Young's modulus": {"bar": "missed, with an error in a change of 20%, against a bar of 13% and 44% for predicting no change", "least_change_taken_as_resolved": "22%"}, "refractive index": {"bar": "missed, with an error in a change of 11%, against a bar of 3.5% and 22% for predicting no change", "least_change_taken_as_resolved": "13%"}, "mean bond length": {"bar": "missed, with an error in a change of 2.7% among films, against a bar of 2% and 22% for predicting no change", "least_change_taken_as_resolved": "4%"}, "mean coordination number": {"bar": "missed, with an error in a change of 13% (15% among films), against a bar of 10% and 69% for predicting no change", "least_change_taken_as_resolved": "17%"}}, "failed": {"Tauc gap, between like materials": "an error in a change of 29%, against a bar of 9% and 24% for predicting no change"}}, "remarks": ["Tauc's line is fitted to the cells' mean r²SCAN spectrum of independent electrons, raised by that much, where α is 100,000 to 400,000 cm⁻¹."], "density_g_per_cm3": {"mean": 4.89, "standard_error": 0.018, "cells": 6}, "youngs_modulus_gpa": {"mean": 20.529, "standard_error": 0.715, "cells": 6}, "refractive_index": {"mean": 3.666, "standard_error": 0.028, "cells": 4}, "tauc_gap_ev": {"mean": 1.002, "standard_error": 0.028, "cells": 4}, "mean_coordination": {"mean": 2.563, "standard_error": 0.014, "cells": 6}, "mean_bond_length_angstrom": {"mean": 2.655, "standard_error": 0.002, "cells": 6}, "formation_energy_ev_per_atom": {"mean": -0.104, "standard_error": 0.002, "cells": 6}, "reuss_lower_bound_on_youngs_modulus_gpa": 17.502, "neighbours": {"S": {"Sb": {"number": 2.059, "median_distance_angstrom": 2.492}}, "Sb": {"S": {"number": 1.621, "median_distance_angstrom": 2.492}, "Sb": {"number": 0.759, "median_distance_angstrom": 2.938}, "Te": {"number": 0.727, "median_distance_angstrom": 2.87}}, "Te": {"Sb": {"number": 2.135, "median_distance_angstrom": 2.87}}}, "spectrum": {"note": "Near and below the gap it includes the defect states that so fast a quench leaves.", "photon_energy_ev": [0.5, 1.0, 1.5, 2.0, 2.5, 3.0, 3.5, 4.0], "epsilon_2": [0.036, 1.412, 4.159, 9.321, 12.534, 14.474, 14.084, 13.056]}, "notes_on_the_results": {"remarks": ["Cell 1 gave no response to a field. The electrons didn't reach self-consistency.", "Cell 3 gave no response to a field. Its Born charges missed their sum rule by over 0.1 e an atom, as a stalled run's can, and it is left out.", "Cell 4 gave no response to a field. Its Born charges missed their sum rule by over 0.1 e an atom, as a stalled run's can, and it is left out.", "HSE06's highest filled and lowest empty levels at Γ, which may be a defect's, lie 1.26, 0.67, 0.69, 1.23 eV apart in the cells. It puts the six levels on each side of the gap 0.33 eV further apart, on average, than r²SCAN does.", "The cells' own indices are 3.599, 3.721, 3.699, 3.642, and those cells' mean density is 4.868 g/cm³."]}, "run_times": ["melt and quench on a learned NEP in LAMMPS, and an anneal on PET-MAD-S 1.6, 6 runs (98 to 102 atoms): 748 to 1,058 s each on 4 vCPUs (AMD EPYC, Intel Xeon).", "r²SCAN+rVV10 relaxation in VASP, 6 runs (98 to 102 atoms): 539 to 2,358 s each on 16 vCPUs (AMD EPYC, Intel Xeon).", "r²SCAN response to a field in VASP, with no result: 7,113 s on 16 vCPUs (AMD EPYC).", "r²SCAN+rVV10 elastic constants in VASP, 6 runs (98 to 102 atoms): 625 to 1,442 s each on 16 vCPUs (AMD EPYC, Intel Xeon).", "HSE06 levels in VASP, 4 runs (98 to 102 atoms): 174 to 241 s each on 16 vCPUs (AMD EPYC, Intel Xeon).", "r²SCAN optical spectrum in VASP, 4 runs (98 to 102 atoms): 667 to 800 s each on 16 vCPUs (AMD EPYC, Intel Xeon).", "r²SCAN response to a field in VASP, 3 runs (98 to 102 atoms): 2,632 to 14,976 s each on 16 vCPUs (AMD EPYC, Intel Xeon).", "r²SCAN+rVV10 force constants in VASP (102 atoms): 779 s on 16 vCPUs (AMD EPYC)."]}